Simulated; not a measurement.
{"material": "amorphous SiO₂/largely crystalline HfO₂ with an oxide layer of 50% Rb and 50% Sr, at 10.9×10¹⁴ cations/cm²", "family": "thinner and thicker dipole layers between amorphous silica and largely crystalline hafnia", "design": {"dopant": "Rb", "codopant": "Sr", "share": 50, "cations": 12}, "added_cations_1e14_per_cm2": {"Rb": 5.44, "Sr": 5.44}, "method": "Learned potentials made this structure. NEP89 quenched the two films, and PET-MAD relaxed them, and then, with every mass set to 25 u, melted the middle of the stack at 5000 K, held it at 3200 K for 4.5 ps, cooled it to 1400 K in 9 ps and then to 100 K, and relaxed it. r²SCAN at 500 eV (PAW, Γ point, dipole correction) then relaxed it for up to 12 steps, towards 0.12 eV/Å. Atoms tagged 0 stayed where the potentials put them, and those tagged 2 moved as one body. The undoped stacks' and crystalline oxides' values were calculated beforehand in the DFT code, with the same PAW files. A threshold shift is the vacuum step of a blank, which is the same stack with a layer of HfO₂, less this stack's. The blank's layer has as many cations as this one. What HSE06 adds to the blank is taken from a blank with eight. No cell was tested for whether bonds still join the silica to the hafnia.", "check_against_measurements": "At this dose the method failed its check. With La, Al and Y, mean shifts from the blank were 0.37 V off, where predicting no shift gives 0.29, though the three came out in the measured order. From the stack with no layer, which wasn't the check's zero, they were 0.20 V off. The measured values were interpolated or scaled from other doses, and the other elements and quantities are unchecked at this one. No measured shift was compared for Rb. Measured with Sr alone, in other stacks: the most negative of five caps of unknown dose (Kirsch et al., Applied Physics Letters, 2008), whose shifts were 0.25 to 0.6 V in size (Sivasubramani et al., VLSI Symposium 2007).", "limits": "There is no silicon channel, gate metal or fixed charge, and the layer was put at the interface by hand. The potentials have no explicit long-range electrostatics. PET-MAD's energies favour large dipoles more than r²SCAN's do, so it probably exaggerates differences between layers. The slab's free faces can set its gap. The melt's height is fixed by an assumed volume for each oxide, which the added thickness mostly repeats.", "note": "This is one small glass. Its step scatters from glass to glass by 0.6 to 1.2 V, depending on the layer, so only the mean of many is a prediction. A state's shares are as the DFT code divides it among the atoms, and another division would give other shares.", "zero_of_the_shifts": "The blank only adds HfO₂ to HfO₂, which should shift nothing, yet its vacuum step lies 0.41 ± 0.05 V from that of the stack with no layer, for an unknown cause. So the zero of these shifts is unsure by about that much, and those from the blank were mostly more negative than the measured ones.", "threshold_shift_of_all_cells_V": {"mean": -2.36, "standard_error": 0.113, "cells": 120, "mean_from_the_stack_with_no_layer": -1.944}, "r2SCAN": {"vacuum_step_hafnia_less_silica_eV": 0.075, "slab_gap_eV": 2.86, "highest_filled_state_shares": {"O": 0.91, "Si": 0.0, "Hf": 0.0, "Sr": 0.05, "Rb": 0.04}, "lowest_empty_state_shares": {"O": 0.67, "Si": 0.21, "Hf": 0.0, "Sr": 0.07, "Rb": 0.05}, "threshold_shift_V": -1.123, "largest_force_left_eV_per_angstrom": 0.108, "dopants": {"Rb": {"effective_coordination_number": 4.45, "oxygen_bond_angstrom": 2.935, "share_of_its_oxygens_on_Si": 0.82, "share_of_its_oxygens_on_Hf": 0.23}, "Sr": {"effective_coordination_number": 4.78, "oxygen_bond_angstrom": 2.456, "share_of_its_oxygens_on_Si": 0.58, "share_of_its_oxygens_on_Hf": 0.5}}, "Si_O_Si_bridges": 40, "oxygens_on_one_Si": 16, "O_O_bonds": 0}, "structure_from_the_learned_potentials": {"cell_angstrom": [10.5, 10.5, 31.0], "elements": "O O Si O O Si O O O O Si Si O Si O O Si Si Si O Si O O O Si Si O O O O Si Si O O O O Si O O O O O Si O Si Si O Si O O O O Si O O O O O O O O Si O Si Si Si O O Si O O O O O Hf O O O O O O Hf Hf Hf Hf O Hf Hf O O O O O O O Hf O Hf O O O O O O Hf O Hf Hf O O Hf O Hf O O O O O Hf Hf Hf O O Hf O O O Hf O O O Hf Hf O O Hf O O O O Hf Hf O O Sr O Rb Rb Sr Rb Rb Rb O O Rb O O Sr Sr O O O Sr O Sr", "tags": "100111001101111001110010100101000110100000010100001100010110011111110101211221212111122111112222212112211222112221221111111122221112212212112222111111111111111111111", "positions_angstrom": [[8.641, 3.385, 12.364], [4.109, 6.675, 7.555], [1.584, 4.051, 8.079], [7.569, 9.581, 12.655], [5.728, 3.449, 10.64], [1.057, 4.383, 11.125], [2.352, 7.379, 5.802], [8.678, 5.124, 7.696], [1.719, 1.192, 9.257], [8.715, 3.479, 9.772], [1.629, 8.667, 6.523], [10.376, 1.881, 15.414], [0.71, 8.996, 10.498], [2.044, 8.528, 9.773], [4.707, 2.401, 12.927], [1.655, 8.47, 8.149], [7.398, 9.168, 8.612], [3.22, 6.435, 11.691], [7.697, 0.098, 11.47], [6.025, 8.584, 17.142], [3.836, 0.393, 6.38], [2.869, 3.189, 7.611], [2.961, 3.407, 17.498], [0.127, 3.354, 7.914], [4.321, 4.119, 18.108], [7.943, 5.652, 6.332], [7.91, 9.407, 5.512], [10.094, 5.21, 11.177], [6.96, 10.434, 7.691], [2.607, 7.098, 10.328], [5.672, 6.67, 7.975], [6.789, 10.482, 6.071], [5.194, 10.15, 5.83], [3.257, 9.6, 9.947], [3.448, 7.321, 12.96], [5.534, 3.272, 6.737], [8.653, 4.412, 11.109], [0.074, 8.82, 6.035], [6.182, 8.06, 8.671], [6.534, 6.389, 6.644], [7.602, 4.289, 5.459], [2.514, 9.981, 6.128], [3.943, 3.288, 6.381], [6.495, 1.129, 11.327], [9.007, 8.393, 6.237], [5.179, 2.129, 11.459], [3.984, 0.674, 7.986], [2.973, 6.073, 6.549], [8.116, 2.613, 7.362], [3.692, 1.853, 5.626], [0.613, 2.893, 11.636], [1.686, 4.342, 9.662], [9.042, 3.619, 8.21], [3.614, 4.779, 5.727], [7.008, 1.477, 5.426], [3.349, 8.78, 16.864], [8.846, 6.849, 5.685], [4.784, 0.405, 17.071], [10.18, 1.698, 13.757], [8.65, 8.45, 7.836], [5.913, 5.393, 8.943], [3.196, 0.668, 9.418], [9.161, 0.96, 11.432], [9.79, 2.202, 12.324], [4.837, 9.44, 16.394], [5.869, 5.017, 10.516], [7.386, 5.422, 11.121], [4.736, 5.83, 11.314], [7.038, 2.917, 6.196], [7.9, 9.718, 10.033], [1.665, 5.462, 7.3], [4.038, 1.49, 10.515], [0.416, 5.932, 25.567], [8.909, 4.007, 19.945], [2.741, 4.1, 21.4], [8.057, 7.673, 23.559], [5.336, 0.678, 23.754], [0.951, 0.769, 15.776], [8.101, 2.421, 25.513], [9.258, 9.428, 21.898], [0.411, 2.432, 25.572], [7.877, 7.7, 21.477], [2.802, 7.779, 21.386], [0.047, 2.405, 20.327], [1.003, 4.184, 17.452], [0.409, 9.435, 25.574], [6.809, 4.172, 25.14], [10.108, 5.875, 19.873], [1.453, 9.345, 21.546], [6.792, 9.32, 21.273], [6.825, 6.006, 21.095], [9.324, 5.901, 21.882], [8.057, 4.17, 23.555], [8.101, 9.418, 25.519], [5.336, 4.178, 23.75], [1.559, 7.683, 25.145], [0.086, 0.68, 23.756], [2.617, 0.611, 21.445], [2.806, 7.689, 23.558], [4.01, 2.468, 21.891], [3.62, 7.794, 19.569], [8.056, 0.67, 23.56], [5.336, 7.681, 23.752], [9.212, 2.333, 21.928], [5.204, 2.269, 20.12], [0.084, 7.682, 23.758], [4.221, 2.428, 24.04], [6.807, 7.673, 25.143], [6.664, 0.953, 19.695], [4.747, 5.438, 17.364], [1.557, 0.682, 25.148], [8.106, 5.917, 25.514], [9.472, 2.427, 24.042], [5.645, 3.118, 18.275], [5.66, 2.426, 25.567], [2.852, 9.434, 25.518], [3.836, 0.842, 19.854], [1.528, 2.432, 21.707], [7.772, 4.309, 21.529], [2.293, 7.647, 18.068], [0.036, 9.418, 20.115], [1.167, 7.163, 20.15], [9.037, 7.734, 19.802], [7.842, 0.623, 21.358], [2.807, 4.181, 23.554], [2.857, 5.933, 25.509], [2.854, 2.436, 25.516], [9.474, 5.927, 24.041], [1.192, 0.689, 19.948], [1.111, 4.4, 20.116], [3.517, 5.921, 21.908], [9.47, 9.43, 24.045], [6.806, 0.673, 25.145], [3.941, 9.438, 21.907], [5.663, 5.926, 25.564], [4.224, 5.929, 24.036], [8.894, 1.695, 16.014], [0.086, 4.177, 23.756], [0.826, 9.01, 18.272], [7.596, 6.795, 14.906], [1.562, 4.18, 25.143], [4.22, 9.43, 24.043], [5.659, 9.426, 25.571], [2.807, 0.687, 23.561], [5.991, 7.811, 13.527], [1.835, 6.021, 17.074], [2.724, 10.33, 13.364], [9.177, 9.356, 16.338], [2.394, 0.779, 17.651], [6.427, 1.313, 14.688], [10.07, 5.853, 14.777], [9.514, 7.803, 12.037], [0.155, 2.59, 18.319], [2.144, 5.166, 12.043], [3.514, 4.361, 14.61], [9.908, 5.452, 17.946], [3.982, 4.067, 19.776], [5.349, 9.458, 19.324], [6.901, 6.43, 17.055], [9.229, 0.615, 19.873], [6.659, 2.65, 21.492], [4.971, 9.454, 14.8], [10.256, 0.198, 9.184], [0.471, 3.438, 15.667], [8.073, 2.276, 18.107]]}, "structure_after_r2SCAN": {"cell_angstrom": [10.5, 10.5, 31.0], "elements": "O O Si O O Si O O O O Si Si O Si O O Si Si Si O Si O O O Si Si O O O O Si Si O O O O Si O O O O O Si O Si Si O Si O O O O Si O O O O O O O O Si O Si Si Si O O Si O O O O O Hf O O O O O O Hf Hf Hf Hf O Hf Hf O O O O O O O Hf O Hf O O O O O O Hf O Hf Hf O O Hf O Hf O O O O O Hf Hf Hf O O Hf O O O Hf O O O Hf Hf O O Hf O O O O Hf Hf O O Sr O Rb Rb Sr Rb Rb Rb O O Rb O O Sr Sr O O O Sr O Sr", "tags": "100111001101111001110010100101000110100000010100001100010110011111110101211221212111122111112222212112211222112221221111111122221112212212112222111111111111111111111", "positions_angstrom": [[8.721, 3.312, 12.376], [4.109, 6.675, 7.555], [1.584, 4.051, 8.079], [7.786, 9.414, 12.626], [5.792, 3.33, 10.575], [1.066, 4.379, 11.13], [2.352, 7.379, 5.802], [8.678, 5.124, 7.696], [1.772, 1.111, 9.346], [8.741, 3.482, 9.776], [1.629, 8.667, 6.523], [10.481, 1.402, 15.349], [0.824, 8.864, 10.568], [2.124, 8.431, 9.765], [4.8, 2.367, 12.937], [1.655, 8.47, 8.149], [7.398, 9.168, 8.612], [3.269, 6.369, 11.648], [7.806, 0.0, 11.496], [6.141, 8.095, 17.14], [3.836, 0.393, 6.38], [2.869, 3.189, 7.611], [3.149, 2.827, 17.471], [0.127, 3.354, 7.914], [4.529, 3.495, 18.074], [7.943, 5.652, 6.332], [7.91, 9.407, 5.512], [10.108, 5.208, 11.218], [6.96, 10.434, 7.691], [2.718, 6.986, 10.228], [5.672, 6.67, 7.975], [6.789, 10.482, 6.071], [5.194, 10.15, 5.83], [3.344, 9.497, 9.891], [3.493, 7.339, 12.85], [5.534, 3.272, 6.737], [8.688, 4.377, 11.141], [0.074, 8.82, 6.035], [6.182, 8.06, 8.671], [6.534, 6.389, 6.644], [7.602, 4.289, 5.459], [2.514, 9.981, 6.128], [3.943, 3.288, 6.381], [6.591, 1.03, 11.456], [9.007, 8.393, 6.237], [5.279, 2.042, 11.482], [3.984, 0.674, 7.986], [2.973, 6.073, 6.549], [8.116, 2.613, 7.362], [3.692, 1.853, 5.626], [0.662, 2.88, 11.634], [1.684, 4.336, 9.66], [9.042, 3.619, 8.21], [3.614, 4.779, 5.727], [7.008, 1.477, 5.426], [3.478, 8.166, 16.778], [8.846, 6.849, 5.685], [4.782, -0.13, 17.069], [10.278, 1.531, 13.689], [8.65, 8.45, 7.836], [5.913, 5.393, 8.943], [3.256, 0.589, 9.451], [9.24, 0.905, 11.38], [9.868, 2.121, 12.3], [4.941, 8.926, 16.379], [5.894, 4.911, 10.497], [7.378, 5.33, 11.155], [4.746, 5.669, 11.323], [7.038, 2.917, 6.196], [7.926, 9.719, 10.008], [1.665, 5.462, 7.3], [4.161, 1.341, 10.546], [0.544, 5.287, 25.538], [9.08, 3.36, 19.923], [2.912, 3.468, 21.354], [8.184, 7.028, 23.529], [5.463, 0.033, 23.724], [0.954, 0.164, 15.591], [8.228, 1.777, 25.483], [9.392, 8.775, 21.862], [0.538, 1.787, 25.543], [8.001, 7.053, 21.446], [2.927, 7.148, 21.356], [0.195, 1.767, 20.306], [1.195, 3.595, 17.511], [0.536, 8.79, 25.544], [6.936, 3.528, 25.11], [10.237, 5.255, 19.844], [1.588, 8.712, 21.544], [6.93, 8.676, 21.251], [6.965, 5.35, 21.074], [9.462, 5.259, 21.847], [8.184, 3.526, 23.525], [8.228, 8.774, 25.489], [5.463, 3.533, 23.72], [1.686, 7.038, 25.115], [0.213, 0.035, 23.727], [2.754, -0.022, 21.421], [2.934, 7.044, 23.528], [4.158, 1.837, 21.852], [3.72, 7.182, 19.522], [8.184, 0.025, 23.531], [5.463, 7.036, 23.722], [9.351, 1.69, 21.898], [5.347, 1.625, 20.079], [0.211, 7.038, 23.728], [4.348, 1.784, 24.01], [6.934, 7.029, 25.114], [6.802, 0.306, 19.662], [5.006, 4.793, 17.309], [1.684, 0.038, 25.118], [8.233, 5.272, 25.484], [9.599, 1.782, 24.012], [5.825, 2.468, 18.24], [5.787, 1.781, 25.538], [2.979, 8.789, 25.488], [3.954, 0.225, 19.822], [1.674, 1.824, 21.662], [7.921, 3.659, 21.504], [2.404, 7.086, 18.021], [0.179, 8.767, 20.114], [1.265, 6.582, 20.126], [9.145, 7.085, 19.756], [7.982, -0.02, 21.324], [2.934, 3.536, 23.524], [2.984, 5.288, 25.479], [2.982, 1.791, 25.486], [9.601, 5.282, 24.012], [1.319, 0.039, 19.952], [1.295, 3.798, 20.027], [3.648, 5.287, 21.868], [9.597, 8.785, 24.015], [6.933, 0.028, 25.115], [4.077, 8.793, 21.86], [5.79, 5.282, 25.534], [4.351, 5.285, 24.006], [8.985, 1.276, 15.934], [0.213, 3.533, 23.726], [0.936, 8.432, 18.224], [7.776, 6.503, 14.877], [1.689, 3.536, 25.113], [4.347, 8.785, 24.013], [5.786, 8.781, 25.541], [2.934, 0.042, 23.531], [6.25, 7.543, 13.42], [2.011, 5.425, 17.072], [2.985, 10.122, 13.397], [9.113, 8.899, 16.427], [2.394, 0.177, 17.593], [6.314, 1.079, 14.852], [9.946, 5.036, 14.713], [10.158, 7.965, 12.742], [0.349, 1.928, 18.287], [2.155, 5.154, 12.045], [3.605, 4.31, 14.723], [10.05, 4.816, 17.924], [4.178, 3.455, 19.738], [5.442, 8.839, 19.342], [7.065, 5.971, 17.022], [9.366, -0.017, 19.843], [6.8, 2.011, 21.455], [5.162, 9.026, 14.796], [10.342, 0.017, 9.241], [0.697, 2.865, 15.723], [8.247, 1.709, 18.112]]}, "run_times": ["melt and quench of 2 cells with the learned potential PET-MAD, 64 runs (165 atoms): 2,137 to 5,387 s each on 4 vCPUs (AMD EPYC, Intel Xeon).", "r²SCAN relaxation, 121 runs (165 atoms): 129 to 1,321 s each on 16 vCPUs (AMD EPYC, Intel Xeon).", "HSE06 single point, 4 runs (165 atoms): 450 to 978 s each on 16 vCPUs (AMD EPYC, Intel Xeon)."]}